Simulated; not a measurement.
{"formula": "BiO2", "space_group": "I4_1/amd", "property": "electric field gradients and quadrupole couplings", "method": {"name": "r²SCAN", "program": "dft", "known_error": "In our tests on 74 crystals, 83 quadrupole couplings of various elements lay typically 10% from the measured ones, and within 25% four times in five, though small ones can be far off."}, "notes": ["The gradients are for atoms at rest. Vzz is the tensor's principal value of largest size. A coupling is the size of eQVzz/h, for the isotope's tabulated quadrupole moment Q (Stone, IAEA, INDC(NDS)-0833, 2021, and for Bi arXiv:2503.19488). The gradients are calculated with harder PAW data than usual, which can change the gradients at elements other than Bi by about a tenth.", "Spin–orbit coupling is left out, which can move the gradients at and beside Bi. In our tests it moved some heavy elements' by next to nothing, and Bi's in Bi₂Se₃ by over half."], "caution": "Some of these results are doubtful; see the notes after them.", "values": {"sites": {"Bi": {"Vzz_1e21_V_per_m2": 3.59, "asymmetry": 0.0, "Vzz_axis": "along c (towards a neighbouring O)", "isotope": "209Bi", "quadrupole_coupling_size_MHz": 36.7, "highest_NQR_line_MHz": 6.11}, "O": {"Vzz_1e21_V_per_m2": -10.6, "asymmetry": 0.17, "isotope": "17O", "quadrupole_coupling_size_MHz": 6.57, "highest_NQR_line_MHz": 1.96}}}, "structure": {"origin_choice": 2, "cell": {"a": 4.241, "c": 11.665}, "sites": [["Bi", "4a", 0, 0.75, 0.125], ["O", "8e", 0, 0.25, 0.0699]], "relaxed_in": "r²SCAN", "starting_structure": "a calculated one from the Alexandria database"}, "ground_state": {"method": "r²SCAN", "program": "dft", "energy_above_hull_meV_per_atom": 124, "magnetic_order": "none"}, "notes_on_the_results": {"notes": ["By Löwdin's projections, Bi's p orbital along the axis of Vzz holds 0.51 electrons, and the two across it 0.54 each on average. These counts move charge from anions to cations, so they compare only between sites with like neighbours, and to about 0.03 electron. In our tests an imbalance of under 0.2 electron followed the gradient poorly.", "At O, a coarser mesh of k-points may change the gradient by up to a quarter, or by 0.04 × 10²¹ V/m² where it is small.", "The remaining notes are on the crystal's structure and ground state.", "The crystal lies 124 meV per atom above another structure of this formula, a measured one (COD 9009765) in space group C2/c.", "By the formula's charges, its Bi has a partly filled s shell, so in the real crystal those ions may split into two valences and open a gap. In our tests BaBiO₃, SrBiO₃ and BiO₂ were metals with one Bi site, but had gaps in lower forms with two."]}, "run_times": {"this_property": ["r²SCAN single point with electric field gradients (6 atoms, 4,000 k-points, 800 eV cutoff): 17 s on 16 vCPUs (AMD EPYC).", "r²SCAN single point with electric field gradients (6 atoms, 1,944 k-points, 800 eV cutoff): 22 s on 4 vCPUs (AMD EPYC).", "r²SCAN single point (6 atoms, 864 k-points): 8 s on 4 vCPUs (AMD EPYC).", "Together these used 6.5 vCPU-minutes."]}}